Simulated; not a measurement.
{"formula": "Ba2GeO4", "space_group": "P2_1/c", "property": "lattice thermal conductivity", "of": {"temperature_K": 600}, "method": {"name": "the phonons' Boltzmann equation with three-phonon, four-phonon and isotope scattering, and wave-like tunnelling between branches, on forces from r²SCAN", "program": "The DFT code, phono3py 4.13 and FourPhonon 1.3, with our own scripts for the force constants", "known_error": "In our tests near 300 K, some in PBEsol, crystals that were too anharmonic for this method or had imaginary modes came out at 0.3 to 4 times the measured value."}, "notes": ["The crystal is taken as perfectly ordered, and any mixing of its elements on one kind of site, as in a solid solution, would usually lower the conductivity, and greatly if their masses differ widely.", "An element's sites are numbered in the order in which the structure lists them.", "Wavevectors q are in the reciprocal axes of the conventional cell.", "The remaining notes are on the crystal's structure and ground state.", "The gap in r²SCAN is typically 20 to 30% too narrow, by our tests."], "caution": "Some of these results are doubtful; see the notes after them.", "structure": {"cell": {"a": 6.01, "b": 7.61, "c": 11.832, "beta": 118.13}, "sites": [["Ba", "4e", 0.0355, -0.0012, 0.3028], ["Ba", "4e", 0.3192, 0.658, 0.5793], ["Ge", "4e", 0.336, 0.2209, 0.5805], ["O", "4e", 0.1459, 0.1805, 0.1399], ["O", "4e", 0.231, 0.1826, 0.9269], ["O", "4e", 0.299, 0.5074, 0.073], ["O", "4e", 0.3457, 0.7222, 0.3249]], "relaxed_in": "r²SCAN", "starting_structure": "a calculated one from the Alexandria database"}, "values": {"conductivity_W_per_m_K": null}, "ground_state": {"method": "r²SCAN", "program": "dft", "energy_above_hull_meV_per_atom": 0, "magnetic_order": "none"}, "notes_on_the_results": {"notes": ["The conductivity isn't settled, since at 600 K the calculated widths of its phonons are on average 14.7% of their frequencies, and we trust this perturbation theory only up to 8%. Without four-phonon scattering, whose calculated rates are unsure once they are so high, the mean width would be 7.5%. The fitted force constants give no imaginary phonon.", "The solution itself came to 0.71 W/(m K), as a mean over directions. That and the figures below may be far off, and count as no values. In our tests, crystals that were too anharmonic mostly came out at 0.4 to 0.9 times their measured conductivities, but CuI at 4 times. The force constants were fitted to the forces in 70 randomly displaced supercells, with Born charges found by perturbation theory with r²SCAN.", "By direction, the solution came to 0.67 W/(m K) along a, 0.85 along b and 0.62 along c.", "The heat capacity is 2.29 MJ/(m³ K). In displacements as large as classical thermal motion's, the cubic forces are 25% of the harmonic ones. The strongest bonds set that figure, which says little of a loosely held atom. Over all the modes, most of which carry little heat, the phonons' widths are on average 14.7% of their frequencies, and would be 7.5% without four-phonon scattering. Four-phonon collisions make 34% of the scattering of those that carry the heat.", "Half of the heat is carried by phonons below 39 cm⁻¹, and nine tenths below 358, in a spectrum that reaches 796 and whose widest gap runs from 416 to 667. Half is carried by free paths of over 2.3 nm, in modes that hold 0.67% of the heat capacity. Half is carried by phonons that are faster than 2.0 km/s, and half by those that live longer than 1.0 ps. These medians follow whichever modes still carry the heat, so more scattering can raise them.", "By frequency, in steps of 50 cm⁻¹ from zero, the shares of the heat are 60, 12, 6, 4, 1, 1, 4, 6 and 1%, with 5% above 450. By branch, counted from the lowest at each wavevector, the first 6 carry 20, 28, 11, 2, 2 and 1%, and the other 78 together 36%.", "These are the 8 modes with the largest shares of the heat on this mesh of 245 wavevectors, each with its number of equivalent wavevectors, its frequency, speed and lifetime, and their joint share: branch 1 at q = (0, 1/7, 0), ×2, 15 cm⁻¹, 2.4 km/s, 21 ps, 5.6%; branch 2 at q = (0, 0, 1/5), ×2, 15 cm⁻¹, 2.3 km/s, 17 ps, 4.4%; branch 2 at q = (0, 1/7, 0), ×2, 16 cm⁻¹, 2.5 km/s, 13 ps, 4.0%; branch 3 at q = (0, 0, 1/5), ×2, 28 cm⁻¹, 4.2 km/s, 3.8 ps, 3.2%; branch 2 at q = (1/7, 0, −1/5), ×2, 21 cm⁻¹, 2.5 km/s, 7.4 ps, 3.0%; branch 3 at q = (0, 1/7, 0), ×2, 31 cm⁻¹, 4.8 km/s, 2.7 ps, 2.9%; branch 2 at q = (0, 1/7, 1/5), ×4, 24 cm⁻¹, 2.5 km/s, 4.2 ps, 2.3%; branch 1 at q = (0, 1/7, 1/5), ×4, 21 cm⁻¹, 2.3 km/s, 4.6 ps, 2.1%. The modes nearest Γ also stand for the longer waves that the mesh misses, so their shares, and those of the lowest frequencies, depend on the mesh. The four-phonon rates are sampled at random, so the lifetime and share of a mode that is scattered mostly that way can be far off.", "It would be 24% higher without four-phonon scattering, the same with one isotope of each element, and the same by relaxation times, which treat every collision as resisting the flow. Tunnelling between modes gives 66% of it, or 0.47 W/(m K), which is left out of the shares of the heat above. Our own correction for the longest sound waves, which phono3py's mesh samples poorly, gives 5% of the conductivity. In grains of 100 nm, whose walls scatter every phonon, it is 0.69 W/(m K), or 97% as much. Of the heat in those grains, tunnelling aside, half is carried below 44 cm⁻¹ and nine tenths below 364, and the lowest three branches carry 56%. With the bulk crystal's tunnelling, the conductivity within such a grain is 0.66 W/(m K) along a, 0.82 along b and 0.60 along c. Tunnelling isn't calculated again for the mean values without four-phonon scattering, with one isotope of each element and in grains, but is held at 0.47 W/(m K).", "By the fitted force constants, the lowest optical mode at Γ is 48 cm⁻¹, with 65% of its kinetic energy on Ba (55% on Ba2 and 10% on Ba1), 24% on O (15% on O3) and 11% on Ge; and the lowest mode of the waves that double the cell, at q = (1/2, 0, 0), is 22 cm⁻¹, with 61% of its kinetic energy on Ba (42% on Ba1 and 20% on Ba2) and 38% on O (17% on O3 and 15% on O4). Under 40 cm⁻¹ the fit can be off by tens of cm⁻¹, and can hide a weak instability.", "At 600 K its phonons are strongly damped. Heat then also shifts their frequencies, which is left out, and can change the value by a third or more.", "A separate calculation of its harmonic spectrum, by frozen waves, found no imaginary mode at its own wavevectors."]}, "run_times": {"this_property": ["Drawing of randomly displaced supercells: 3 s on 4 vCPUs (AMD EPYC).", "r²SCAN single point, 74 runs: from 8 s (84 atoms, 2 k-points) to 82 s (140 atoms, 6 k-points) on 16 vCPUs (AMD EPYC), summing to 26 min.", "r²SCAN DFPT permittivity and Born charges with their ground state (28 atoms, 24 k-points, further k-points of its own for the field's response): 26 s on 16 vCPUs (AMD EPYC).", "phono3py and FourPhonon, phonon Boltzmann transport with three-phonon scattering and randomly sampled four-phonon processes, after a fit of force constants to given forces (28 atoms, 245 three-phonon q-points): 12 min on 16 vCPUs (AMD EPYC).", "Together these used 10 vCPU-hours."]}}